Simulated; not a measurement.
{"material": "ZnO with Se on 2.08% of the anion sites, stress-free", "series": ["ZnO with n Se on anion sites, in a cell of 48 formula units, stress-free: the number n changes"], "method": "Plane-wave PAW DFT in our DFT code, with static nuclei, in a neutral periodic cell of 48 formula units, Zn48O47Se. Structures were searched with the learned potential PET-MAD, which also proposed the steps, and relaxed on r²SCAN+rVV10's forces at the k-point (¼, ¼, ¼). Values in r²SCAN, PBEsol and LDA are each relaxed again in that functional, on its own lattice, and HSE06's are single points on the r²SCAN+rVV10 structures. Energies, gaps and charges are taken on four k-points that include Γ, after a search for lower electronic states, which also tries spin in the main method, and in the others if the gap is narrow. A gap is between the last filled and the first empty level there, a defect's included. The smooth cutoff is centred at 570 eV, or 510 eV in HSE06. The cell's size and c/a are free, and it keeps its hexagonal or cubic shape. Coordinations are Hoppe's effective ones, with their weighted bond lengths. PET-MAD tried each compensating vacancy or guest anion on each site in turn, separately in each stress-free phase. The layered structure is the wurtzite's own cell, relaxed with each column's mean buckling held at zero, so it needn't be a minimum. Two cells' levels are lined up by the mean electrostatic potential at their O atoms. There is no vibrational, surface or interface energy.", "known_errors": ["The checks against measurements give mean differences, for r²SCAN+rVV10 unless another method is named. Our marks were set beforehand. A value's is in brackets, and changes between compositions or stresses have to be within 50% of their size, with 80% going the right way.", "The lattice constant a, against AlScN and GaScN films: 0.8% off on 13 values (mark 1%); the changes are 31% off; 9 of 9 go the right way. This met our marks.", "The ratio c/a, against AlScN, AlBN, GaScN and ZnMgO films: 0.9% off on 20 values (mark 1.5%); the changes are 33% off; 12 of 12 go the right way. This met our marks.", "The HSE06 gap, against AlScN, AlBN, AlYN and ZnMgO films: 12% off on 13 values (mark 10%); the changes are 39% off; 7 of 8 go the right way. This missed our marks.", "The dopant's share past which rock salt is lower than wurtzite, against where it first appears in films: 33% off on 4 values (mark 25%). This missed our marks. It's 49% against 35 to 40% in AlScN, 37% against 58% in ZnMgO, and 19% against 30% in AlCrN.", "Other dopants weren't checked, nor the effects of vacancies or strain.", "VASP's r²SCAN+rVV10 differs by 1% on 7 energies (of 339 meV per formula unit on average).", "In undoped crystals, on 33 energies (of 350 meV per formula unit on average), the differences from the RPA are 3% for r²SCAN+rVV10, 5% for r²SCAN, 9% for PBEsol, 6% for LDA and 4% for HSE06.", "A doped cell's stress-free phases are searched twice, the second time harder. So a lower form may remain.", "Another quasi-random arrangement of the dopants changed 36 energies between phases by 5% on average, and 27 meV per formula unit at most."], "energy_over_the_wurtzite_phase_meV_per_formula_unit": {"layered hexagonal (held flat)": {"r²SCAN+rVV10": 119.5, "r²SCAN": 129.5, "PBEsol": 130.4, "LDA": 134.3, "HSE06": 141.4, "methods_agree_on_the_sign": "yes"}, "rock salt": {"r²SCAN+rVV10": 184.5, "r²SCAN": 237.3, "PBEsol": 249.7, "LDA": 244.5, "HSE06": 293.2, "methods_agree_on_the_sign": "yes"}, "zinc blende": {"r²SCAN+rVV10": 15.5, "r²SCAN": 16.1, "PBEsol": 12.4, "LDA": 11.5, "HSE06": 21.0, "methods_agree_on_the_sign": "yes"}}, "lowest_of_these": {"r²SCAN+rVV10": "wurtzite", "r²SCAN": "wurtzite", "PBEsol": "wurtzite", "LDA": "wurtzite", "HSE06": "wurtzite"}, "changes": {"from": "ZnO, stress-free", "the layered hexagonal (held flat) phase's energy over the wurtzite phase's, in meV per formula unit": {"r²SCAN+rVV10": 11.9, "r²SCAN": 10.7, "PBEsol": 8.7, "LDA": 9.9, "HSE06": 10.2, "methods_agree_on_the_sign": "yes"}, "the rock salt phase's energy over the wurtzite phase's, in meV per formula unit": {"r²SCAN+rVV10": 32.8, "r²SCAN": 31.4, "PBEsol": 25.5, "LDA": 27.8, "HSE06": 29.8, "methods_agree_on_the_sign": "yes"}, "the zinc blende phase's energy over the wurtzite phase's, in meV per formula unit": {"r²SCAN+rVV10": -1.9, "r²SCAN": -1.9, "PBEsol": -1.6, "LDA": -1.7, "HSE06": -1.9, "methods_agree_on_the_sign": "too close to tell"}, "the wurtzite phase's gap, in eV": {"r²SCAN+rVV10": -0.13, "r²SCAN": -0.14, "PBEsol": -0.13, "LDA": -0.15, "HSE06": -0.36, "methods_agree_on_the_sign": "yes"}, "the wurtzite phase's last filled and first empty levels, in eV": {"HSE06": [0.36, 0.0]}}, "phases": {"wurtzite": {"search": "PET-MAD relaxed 91 starts, of which 91 kept this phase, and r²SCAN+rVV10 refined 2.", "r²SCAN+rVV10": {"a_A": 3.239, "c_A": 5.221, "c_over_a": 1.612, "mean_u": 0.3795, "least_and_most_buckling_of_a_column_A": [0.43, 0.65], "volume_per_cation_site_A3": 23.73, "by_element": {"Zn": {"coordination": 3.9, "bond_A": 1.971, "bader_charge_e": 1.28}, "O": {"coordination": 4.0, "bond_A": 1.97, "bader_charge_e": -1.29}, "Se": {"coordination": 4.0, "bond_A": 2.336, "bader_charge_e": -0.88}}}, "r²SCAN": {"a_A": 3.25, "c_A": 5.238}, "PBEsol": {"a_A": 3.243, "c_A": 5.238}, "LDA": {"a_A": 3.201, "c_A": 5.177}, "gap_eV": {"r²SCAN+rVV10": 1.08, "r²SCAN": 1.12, "PBEsol": 0.59, "LDA": 0.66, "HSE06": 2.21}, "lowest_sites_found": [{"what": "Se", "bonded_sites": ["Zn", "Zn", "Zn", "Zn"]}]}, "layered hexagonal (held flat)": {"r²SCAN+rVV10": {"a_A": 3.425, "c_A": 4.494, "c_over_a": 1.312, "mean_u": 0.5, "least_and_most_buckling_of_a_column_A": [0.0, 0.0], "volume_per_cation_site_A3": 22.82, "by_element": {"Zn": {"coordination": 4.2, "bond_A": 2.021, "bader_charge_e": 1.3}, "O": {"coordination": 4.3, "bond_A": 2.02, "bader_charge_e": -1.31}, "Se": {"coordination": 4.9, "bond_A": 2.357, "bader_charge_e": -0.86}}}, "r²SCAN": {"a_A": 3.43, "c_A": 4.525}, "PBEsol": {"a_A": 3.422, "c_A": 4.536}, "LDA": {"a_A": 3.383, "c_A": 4.469}, "gap_eV": {"r²SCAN+rVV10": 1.1, "r²SCAN": 1.15, "PBEsol": 0.62, "LDA": 0.7, "HSE06": 2.16}, "last_filled_and_first_empty_levels'_shifts_from_the_wurtzite_phase_eV": {"HSE06": [0.09, 0.04]}}, "rock salt": {"search": "PET-MAD relaxed 91 starts, of which 91 kept this phase, and r²SCAN+rVV10 refined 2.", "r²SCAN+rVV10": {"a_A": 4.281, "volume_per_cation_site_A3": 19.62, "by_element": {"Zn": {"coordination": 5.9, "bond_A": 2.134, "bader_charge_e": 1.32}, "O": {"coordination": 5.9, "bond_A": 2.132, "bader_charge_e": -1.33}, "Se": {"coordination": 6.0, "bond_A": 2.351, "bader_charge_e": -0.85}}}, "r²SCAN": {"a_A": 4.295}, "PBEsol": {"a_A": 4.291}, "LDA": {"a_A": 4.239}, "gap_eV": {"r²SCAN+rVV10": 1.33, "r²SCAN": 1.33, "PBEsol": 0.66, "LDA": 0.85, "HSE06": 2.36}, "last_filled_and_first_empty_levels'_shifts_from_the_wurtzite_phase_eV": {"HSE06": [0.06, 0.22]}, "lowest_sites_found": [{"what": "Se", "bonded_sites": ["Zn", "Zn", "Zn", "Zn", "Zn", "Zn"]}]}, "zinc blende": {"search": "PET-MAD relaxed 91 starts, of which 91 kept this phase, and r²SCAN+rVV10 refined 2.", "r²SCAN+rVV10": {"a_A": 4.559, "volume_per_cation_site_A3": 23.7, "by_element": {"Zn": {"coordination": 3.9, "bond_A": 1.97, "bader_charge_e": 1.27}, "O": {"coordination": 4.0, "bond_A": 1.969, "bader_charge_e": -1.28}, "Se": {"coordination": 4.0, "bond_A": 2.335, "bader_charge_e": -0.86}}}, "r²SCAN": {"a_A": 4.574}, "PBEsol": {"a_A": 4.568}, "LDA": {"a_A": 4.511}, "gap_eV": {"r²SCAN+rVV10": 1.04, "r²SCAN": 1.07, "PBEsol": 0.54, "LDA": 0.63, "HSE06": 2.19}, "last_filled_and_first_empty_levels'_shifts_from_the_wurtzite_phase_eV": {"HSE06": [-0.09, -0.11]}, "lowest_sites_found": [{"what": "Se", "bonded_sites": ["Zn", "Zn", "Zn", "Zn"]}]}}, "r²SCAN+rVV10_structure_of_the_wurtzite_phase": {"cell_A": [[9.718, 0.0, 0.0], [0.0, 11.222, 0.0], [0.0, 0.0, 10.443]], "fractional_positions": {"Zn": "0.9999 0.0011 0.0010; 0.1679 0.2517 0.9999; 0.0001 0.1695 0.2485; 0.1930 0.4016 0.2628; 0.9999 0.0002 0.5013; 0.1670 0.2445 0.5021; 0.0001 0.1657 0.7535; 0.1696 0.4147 0.7382; 0.0001 0.5003 0.9604; 0.1641 0.7503 0.9999; 0.9999 0.6969 0.2624; 0.1691 0.9246 0.2508; 0.0000 0.5007 0.4930; 0.1715 0.7534 0.5015; 0.0001 0.6705 0.7381; 0.1670 0.9179 0.7518; 0.3343 0.9991 0.9997; 0.4999 0.2500 0.0005; 0.3391 0.1613 0.2516; 0.5001 0.4152 0.2511; 0.3349 0.9996 0.5024; 0.4999 0.2504 0.5025; 0.3345 0.1660 0.7522; 0.5000 0.4167 0.7529; 0.3311 0.4985 0.9995; 0.4999 0.7484 0.0012; 0.3309 0.6661 0.2478; 0.5001 0.9114 0.2513; 0.3367 0.5026 0.5022; 0.4999 0.7489 0.5005; 0.3338 0.6672 0.7531; 0.5001 0.9153 0.7508; 0.6656 0.9992 0.9997; 0.8320 0.2517 0.9999; 0.6611 0.1614 0.2516; 0.8072 0.4017 0.2629; 0.6649 0.9996 0.5024; 0.8329 0.2445 0.5021; 0.6656 0.1661 0.7522; 0.8306 0.4147 0.7383; 0.6688 0.4985 0.9994; 0.8357 0.7503 0.9999; 0.6691 0.6660 0.2478; 0.8309 0.9247 0.2508; 0.6631 0.5026 0.5023; 0.8283 0.7534 0.5015; 0.6663 0.6672 0.7531; 0.8331 0.9179 0.7518", "O": "0.0001 0.0022 0.1904; 0.1734 0.2421 0.1897; 0.9999 0.1662 0.4383; 0.1716 0.4133 0.4496; 0.0001 0.9997 0.6905; 0.1668 0.2457 0.6900; 0.9999 0.1682 0.9425; 0.1718 0.4135 0.9271; 0.1707 0.7595 0.1896; 0.9999 0.6731 0.4492; 0.1674 0.9193 0.4401; 0.0001 0.5004 0.6861; 0.1706 0.7524 0.6895; 0.9999 0.6726 0.9271; 0.1663 0.9179 0.9406; 0.3382 0.9982 0.1888; 0.5001 0.2498 0.1901; 0.3353 0.1655 0.4407; 0.4999 0.4160 0.4402; 0.3343 0.9999 0.6911; 0.5001 0.2506 0.6913; 0.3341 0.1659 0.9408; 0.4999 0.4165 0.9412; 0.3391 0.4996 0.1889; 0.5001 0.7469 0.1901; 0.3334 0.6670 0.4379; 0.4999 0.9154 0.4408; 0.3364 0.5021 0.6900; 0.5001 0.7493 0.6899; 0.3318 0.6663 0.9421; 0.5000 0.9146 0.9397; 0.6619 0.9984 0.1888; 0.8269 0.2422 0.1898; 0.6646 0.1655 0.4407; 0.8282 0.4133 0.4497; 0.6658 0.9999 0.6911; 0.8333 0.2457 0.6901; 0.6659 0.1660 0.9408; 0.8282 0.4136 0.9272; 0.6610 0.4996 0.1889; 0.8293 0.7596 0.1896; 0.6664 0.6669 0.4379; 0.8325 0.9193 0.4402; 0.6638 0.5020 0.6901; 0.8295 0.7524 0.6896; 0.6680 0.6663 0.9421; 0.8335 0.9179 0.9406", "Se": "0.0001 0.5014 0.1858"}}, "run_times": ["one phase's search with PET-MAD, and its r²SCAN+rVV10 relaxations in our DFT code, 6 runs (96 atoms): 142 to 285 s each on 8 vCPUs (AMD EPYC, AMD EPYC 9755, Intel Xeon).", "one route's r²SCAN+rVV10 relaxations and elastic bands in our DFT code, with starts and steps from PET-MAD (96 atoms): 679 s on 8 vCPUs (AMD EPYC 9755).", "r²SCAN+rVV10 single points in our DFT code, with a search for lower electronic states and Bader charges (96 atoms): 821 s on 8 vCPUs (AMD EPYC 9755).", "the phases, bands and saddle relaxed again in r²SCAN, in our DFT code, with steps from PET-MAD (96 atoms): 592 s on 8 vCPUs (AMD EPYC 9755).", "r²SCAN single points in our DFT code, with a search for lower electronic states (96 atoms): 230 s on 8 vCPUs (AMD EPYC 9755).", "the phases, bands and saddle relaxed again in PBEsol, in our DFT code, with steps from PET-MAD (96 atoms): 398 s on 8 vCPUs (AMD EPYC 9755).", "PBEsol single points in our DFT code, with a search for lower electronic states (96 atoms): 1,071 s on 8 vCPUs (AMD EPYC 9755).", "the phases, bands and saddle relaxed again in LDA, in our DFT code, with steps from PET-MAD (96 atoms): 429 s on 8 vCPUs (AMD EPYC 9755).", "LDA single points in our DFT code, with a search for lower electronic states (96 atoms): 309 s on 8 vCPUs (AMD EPYC 9755).", "HSE06 single points in our DFT code, with a search for lower electronic states (96 atoms): 101 s on one H100."]}